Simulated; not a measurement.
{"formula": "CaNi2O4", "space_group": "P2/c", "property": "effective masses", "method": {"name": "r²SCAN+U without spin–orbit coupling or phonons, as the bare bands' conductivity masses, averaged over each edge's carriers at 300 K", "program": "The DFT code and BoltzTraP2 26.3.1"}, "notes": ["A carrier's mass is the harmonic mean over directions.", "The distance to the next band is the least at one k-point, among the states within 0.1 eV of the edge.", "A density-of-states mass is that of one band with both spins which would hold as many carriers.", "The moments are held in their order, which a real crystal may have lost at 300 K. Another order, even of nearly the same energy, can halve or double a heavy mass.", "These masses can depend strongly on the U, and with the same U two codes differed by a quarter in one of our tests. Real carriers in such a crystal may hop as small polarons, which are left out.", "Coordinates of k are in the reciprocal axes of the conventional cell.", "The remaining notes are on the crystal's structure and ground state.", "In our tests on oxides, the gap in r²SCAN with a U missed measured ones by 0.5 eV on average, and was about as often too wide as too narrow.", "r²SCAN+U can choose the wrong magnetic order, or give one to a crystal that really has none.", "With a U, an order of the d orbitals can distort a crystal far more than it really does."], "caution": "Some of these results are doubtful; see the notes after them.", "values": {"electron_mass_mₑ": 2.3, "electron_masses_by_direction_mₑ": {"along b": 1.7, "at 16° from c": 1.7, "at 16° from the normal to the bc plane": 7.5}, "electron_density_of_states_mass_mₑ": 2.1, "effective_density_of_conduction_states_at_300_K_per_cm3": 7.6e+19, "conduction_bottom_at": "near k = (0.16, 0.5, 0.09)", "distance_to_the_next_conduction_band_of_its_spin_eV": 0.06, "distance_to_the_conduction_bottom_of_the_other_spin_eV": 0.26, "hole_mass_mₑ": 5.3, "hole_masses_by_direction_mₑ": {"along a": 2.5, "normal to the ab plane": 9.9, "along b": 15}, "hole_density_of_states_mass_mₑ": 5.1, "effective_density_of_valence_states_at_300_K_per_cm3": 2.9e+20, "valence_top_at": "zone-boundary point k = (0, 0.5, 0)", "distance_to_the_next_valence_band_of_its_spin_eV": 0.0, "distance_to_the_valence_top_of_the_other_spin_eV": 0.09}, "structure": {"cell": {"a": 5.841, "b": 4.939, "c": 11.923, "beta": 114.74}, "sites": [["Ca", "2e", 0, 0.1367, 0.25], ["Ca", "2f", 0.5, 0.5277, 0.25], ["Ni", "2a", 0, 0, 0], ["Ni", "2d", 0.5, 0, 0], ["Ni", "4g", 0.2415, 0.4962, 0.9915], ["O", "4g", 0.1161, 0.3222, 0.0987], ["O", "4g", 0.1967, 0.1741, 0.9033], ["O", "4g", 0.3019, 0.1838, 0.586], ["O", "4g", 0.3861, 0.3276, 0.3969]], "relaxed_in": "r²SCAN+U (U = 2.4 eV on Ni)", "starting_structure": "a calculated one from the Materials Project"}, "ground_state": {"method": "r²SCAN+U", "program": "dft", "energy_above_hull_meV_per_atom": 7, "magnetic_order": "ferrimagnetic", "kind_of_order_is_decided_in_this_method": false}, "notes_on_the_results": {"notes": ["HSE06 puts the conduction bottom at zone-boundary point k = (0, 0.5, 0), so the electrons' masses may differ from these.", "The gap of these bands, 0.74 eV, is well under HSE06's, 2.24, but HSE06 can overstate the gaps of such compounds, so either may be the nearer.", "The remaining notes are on the crystal's structure and ground state.", "The crystal's relaxation began in space group Pmmn with 28 atoms in the primitive cell, and didn't keep that symmetry.", "The magnetic order is undecided, since the lowest states are too close to rank with confidence.", "The gap depends on the order: in r²SCAN+U and on the same k-points, another state, with a net moment of 1.5 μB per formula unit, has a gap that is 0.25 eV narrower.", "Against the structure on which the magnetic orders were first compared, the lowest one's relaxation strains the crystal by up to 4.4% and shifts atoms by up to 0.27 Å."], "on_the_method": {"known_error": "We have no test on magnets or on bands as narrow as its holes', whose masses depend strongly on the functional and the U, and whose real carriers often hop as small polarons."}}, "run_times": {"this_property": ["r²SCAN+U single point with band energies, 7 runs (28 atoms, 128 k-points, spin-polarised): from 30 s (bands at 5 k-points) to 2.0 min (bands at 320 k-points) on 16 vCPUs (AMD EPYC), summing to 9.2 min.", "BoltzTraP2, band interpolation and Boltzmann transport (28 atoms, 16 bands, 555 irreducible k-points): 28 s on 4 vCPUs (Intel Xeon).", "Together these used 2.5 vCPU-hours."]}}